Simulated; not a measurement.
{"step": "Al(C2H5)3* → Al(C2H5)2* + C2H5*", "covered_by": "tmm*, 2 in the cell, or 1.9 a nm²", "abbreviations": {"tmm": "trimethylenemethane, C4H6"}, "face": "RuAl(100)", "about": "Part of a network of reactions for the thermal atomic layer deposition of RuAl on itself. The slab was cut from the crystal at rev-vdW-DF2's lattice (a = 2.993 Å), and is 8.8 Å thick, with its lowest 57% of atoms held and Al outermost. In rev-vdW-DF2 it had the lowest surface energy of 8 endings of 5 low-index faces that aren't polar, each in its smallest cell, at chemical potentials midway between those of the film's equilibria with its two neighbouring solids. In rev-vdW-DF2's tests of this slab with Cl, CO and an adatom, a finer k-mesh than the energies' moved an energy of adsorption by up to 0.02 eV (0.9%), a wider cell (where the site was the same) by 0.02 eV (0.9%), and more held layers by 0.02 eV (1.2%), where the percentages are of those energies' mean size.", "method": "Plane-wave PAW DFT in our DFT code. rev-vdW-DF2 made the structures and vibrations, from starts that learned potentials proposed, and r²SCAN+rVV10, optB88-vdW and RPBE are single points on those structures. optB88-vdW is close kin to rev-vdW-DF2, so their agreement shows little. RPBE has no dispersion, so it binds large fragments too weakly, to the slab and to each other. A star marks what is adsorbed. Energies are electronic, with no zero-point energy unless they say so. PET-MAD ran with D3 dispersion. The slab is Al48Ru36, with its lowest 48 atoms held, in a cell of 1.07 nm² by 27.5 Å, with a dipole correction. Its k-mesh is 2×2 shifted for structures and 3×3 for energies, which are extrapolated from a Gaussian smearing of 0.2 eV. Each energy had a search for lower electronic states. rev-vdW-DF2's also tested for a magnet, and the other methods have spin only where it found one. In a bond or a structure the slab's atoms are marked (s) and the layer's (l), and z is from the slab's highest atom under the layer alone. Atoms count as bonded within 1.22 times the sum of their covalent radii plus 0.1 Å, and hollows of different stacking aren't told apart. Wavenumbers are with the slab held still, so by the reduced mass the stretch of a bond to one of its atoms is too low, by up to about half where that atom is much the lighter. The layer is held still too, so the stretch of a heavy atom's bond to one of its light atoms can be several times too low. The layer's copies are spectators, and whatever the equation names is added to them. Every structure has that same count, which stay whole on the slab but are arranged anew, and its energy is taken against the layer alone, as its own search arranged it, which needn't be the lowest way. What is added can squeeze the spectators into the rest of a small cell, which can cost more than on a wide face at this coverage. Only a metal atom that is added, bare or in a complex, may bond to spectators, and not if one of its ligands is their like. Any other bond to one counts as another species, and so as another step. Whether such a layer would form, or last at a process's temperature, isn't tested here. Each reactant and product is at its lowest found, in a cell of its own with the whole layer. But Al(C2H5)3* was sought by landing the free molecule, so a lower form may lie behind a barrier. A path may pass through such a form, and the values still count from the given one.", "the_layer_alone_in_rev-vdW-DF2": {"copies_by_their_bonds": {"C to 1 Al (×3)": 2}}, "search": "The learned potential PET-MAD began 18 scans and 40 guesses with the bonds half made, tried tops in 96 further arrangements of the spectators, and refined the lowest. DFT tried 3 of its lowest paths, and a lower one may exist. Moves between sites, of the spectators too, are taken to be faster than the step.", "known_errors": ["Against 15 barriers of small molecules on Ru, Rh, Ir and NiAl, derived from measurements (three are those of functionals that match molecular beams, one of them RPBE), the mean absolute error was 0.41 eV (46% of the mean size) in rev-vdW-DF2, 0.50 (55%) in r²SCAN+rVV10, 0.35 (39%) in optB88-vdW and 0.16 (18%) in RPBE. On average rev-vdW-DF2 put the 7 from the gas 0.56 eV (77%) too low, the 5 splittings on the surface 0.29 eV (31%) too low and the 3 recombinations 0.28 eV (22%) too high. In rev-vdW-DF2, 29 differences between them of over 0.2 eV (0.87 on average) were 58% off, and 86% had the right sign. So rev-vdW-DF2 missed our pass mark (0.2 eV and 25%, with differences under 50% off and 85% right in sign). RPBE met it. Trends between faces are barely tested. No measured case had a halogen, a precursor or a large ligand, or was on Mo or a silicide.", "In all 26 whole reactions that were checked against tabulated enthalpies (of metal halides, carbonyls and RuO₄), all four methods put the way from the gaseous precursor to the film too far uphill, by a mean 1.6 to 1.9 eV a molecule (47% to 57% of the mean size). Their spread doesn't show this error, and how it's shared among the steps is unknown.", "That check is of clean faces. Among spectators only two values were checked, water's binding among O on Ru and CO's barrier to burning among O on Rh (with 0.44 of a layer, against the measured 0.5), and the mean absolute error was 0.18 eV (20% of the mean size) in rev-vdW-DF2, 0.33 (37%) in r²SCAN+rVV10, 0.18 (21%) in optB88-vdW and 0.27 (30%) in RPBE. These are too few for a pass.", "A lower arrangement may exist. A fragment that is no step's reactant has seldom had such a start.", "Of 161 random states and tops on covered faces, a search twice as long from another seed found one lower by over 0.1 eV for 29 (18%), by 1.12 eV at most, and only a higher one for 25. It found one for 1 of the 2 that had none.", "In 14 random cases with no spin in the narrower cells, VASP's r²SCAN+rVV10 gave the saddles' heights over their two ends within 0.008 eV of this program's on average (1.0% of their mean size), and 0.04 eV at worst."], "outcome": "The top is a saddle that was converged on DFT's forces, with a negative curvature along its mode. DFT relaxations from its two sides gave the structures before and after it. Those could stop at 0.05 eV/Å, so either may be a shelf and no true minimum.", "top_above_the_reactants_eV": {"covered": {"r²SCAN+rVV10": 1.39, "optB88-vdW": 1.07, "RPBE": 1.01}, "clean": {"rev-vdW-DF2": 0.79, "r²SCAN+rVV10": 0.95, "optB88-vdW": 0.74, "RPBE": 0.7}}, "top_above_the_free_molecule_eV": {"covered": {"r²SCAN+rVV10": -0.52, "optB88-vdW": -0.64, "RPBE": 1.35, "signs": "differ, but only by RPBE's"}, "clean": {"rev-vdW-DF2": -0.9, "r²SCAN+rVV10": -0.94, "optB88-vdW": -0.95, "RPBE": 0.4}}, "rise_of_the_top_from_the_clean_face_eV": {"r²SCAN+rVV10": 0.42, "optB88-vdW": 0.31, "RPBE": 0.95, "signs": "agree"}, "entrance": "PET-MAD pressed the molecule through the layer onto the slab and lifted it off in several ways, and DFT relaxed only the highest point of the lowest one or two, with the height of its centre held and springs that keep its bonds from stretching far, which can raise it. A point whose layer then moved by over 0.8 Å is passed over, so the easiest way in may be lower. It lay 3.6 Å from the slab, and at -0.38 eV against the free molecule in rev-vdW-DF2. So no clear barrier over the gas was seen, but the potential may hide one further in.", "rates": {"about": "By transition-state theory, at kT/h over the highest in free energy of the top and the two sides, with no tunnelling, diffusion or count of equivalent paths. Where two fragments meet, a constant is per site, and is to be multiplied by both coverages. The adsorbate's atoms vibrate harmonically on a rigid slab, with imaginary modes and those under 50 cm⁻¹ raised to that, which understates the entropy of what is loosely bound. They leave out the layer's own vibrations and the entropy of its arrangements. The products apart have no energy here, so no rise to them is counted.", "°C": [200, 300, 400], "forward": {"rev-vdW-DF2_zero_point_change_to_the_top_eV": -0.03, "rev-vdW-DF2_prefactor_over_the_top_at_300_°C_per_s": "9.9e+12", "log10_rate_constant_per_s": {"rev-vdW-DF2": [1.1, 3.2, 4.7], "r²SCAN+rVV10": [-1.5, 1.0, 2.8], "optB88-vdW": [1.9, 3.9, 5.2], "RPBE": [2.5, 4.4, 5.7], "range": [4.0, 3.4, 2.9], "range_without_RPBE": [3.4, 2.9, 2.4]}}, "from_the_gas": {"about": "Of an ideal gas that is trapped at every collision, and then either leaves or takes this step, on 15 sites a nm². It assumes a free way to where the path begins, which may be a ready hole in the layer, so the real chance may be orders of magnitude lower.", "collisions_per_site_and_s_at_10_Pa": [7600.0, 6900.0, 6300.0], "log10_chance_per_collision_if_the_way_in_is_free": {"rev-vdW-DF2": [-2.5, -3.3, -3.8], "r²SCAN+rVV10": [-2.2, -3.0, -3.6], "optB88-vdW": [-1.0, -2.0, -2.7], "RPBE": [-22.1, -19.5, -17.6], "range": [21.1, 17.5, 14.9], "range_without_RPBE": [1.5, 1.3, 1.1]}}}, "in_rev-vdW-DF2": {"apart": {"Al(C2H5)3*": "Al to 4 Al and 1 Ru; C to 1 Al (×2)"}, "along_the_path": {"before": {"eV_against_the_top_on_the_structures_mesh": -0.65, "parting_Al1–C16_Å": 2.02, "bonded": "Al to 4 Al and 1 Ru; C to 1 Al (×2)"}, "top": {"eV_against_the_top_on_the_structures_mesh": 0.0, "parting_Al1–C16_Å": 2.56, "bonded": "Al to 2 Al; C to 1 Al"}, "after": {"eV_against_the_top_on_the_structures_mesh": -0.18, "parting_Al1–C16_Å": 2.9, "bonded": "Al to 1 Al; C to 1 Al"}}, "at_the_top": {"bonds_to_the_slab_Å": {"Al1–Al(s)": [2.75, 3.1], "C16–Al(s)": [2.05]}, "own_bonds_Å": {"Al1–C2": 2.0, "C2–C5": 1.52, "Al1–C9": 2.01, "C9–C12": 1.54, "C16–C19": 1.53}, "bader_charge_e": -0.7, "bader_charges_e": {"Al1": 1.56, "C2": -0.63, "C5": 0.02, "C9": -0.64, "C12": 0.03, "C16": -0.65, "C19": 0.04}, "work_function_eV": {"the_layer_alone": 3.76, "with_it": 3.74}, "wavenumbers_cm-1": "15i 71 79 84 91 101 115 124 146 167 187 205 220 230 234 263 277 313 408 503 544 569 612 621 852 892 895 903 931 935 974 998 1018 1086 1155 1164 1212 1217 1231 1351 1355 1363 1387 1391 1427 1436 1439 1442 1445 1446 1457 2787 2874 2886 2888 2891 2919 2921 2922 2928 2942 2950 2973 2975 2994 3010", "to_the_nearest_spectators_Å": ["H20–H(l) 1.94", "H11–H(l) 1.96"], "structure_Å": "Al1 0.00 0.00 2.00; C2 -0.33 -1.42 3.37; H3 0.22 -1.07 4.26; H4 -1.40 -1.32 3.62; C5 0.00 -2.89 3.10; H6 -0.21 -3.54 3.97; H7 -0.58 -3.28 2.25; H8 1.07 -3.03 2.85; C9 -0.32 1.76 2.93; H10 -1.36 1.63 3.27; H11 -0.36 2.65 2.27; C12 0.57 2.05 4.15; H13 0.21 2.92 4.71; H14 1.61 2.26 3.87; H15 0.58 1.19 4.84; C16 2.56 0.08 2.04; H17 1.85 0.88 2.34; H18 2.03 -0.90 2.01; C19 3.57 -0.03 3.19; H20 3.96 0.95 3.49; H21 3.13 -0.48 4.10; H22 4.44 -0.65 2.92; Al(s) 0.13 2.13 -0.24; Al(s) -1.56 -0.42 -0.22; Al(s) 2.79 0.39 0.03; H(l) 4.41 2.57 2.53; H(l) 1.07 3.99 2.39"}}, "notes": ["In RPBE the reactant lies above the free molecule at this structure, so barriers and rates from that state mean little there."], "run_times": ["a search for a fragment's layers with the learned potential PET-MAD (144 atoms): 2,945 s on 16 vCPUs (AMD EPYC).", "anneals by molecular dynamics, and relaxations with a learned potential, and not DFT (104 atoms): 141 s on one shared H100.", "relaxations with a learned potential, and not DFT (104 atoms): 1 s on one shared H100.", "rev-vdW-DF2 relaxation of a slab in our DFT code, 5 runs (104 atoms): 64 to 89 s each on 16 vCPUs (AMD EPYC).", "rev-vdW-DF2 single point on a slab in our DFT code, with a search for lower electronic states, 3 runs (104 to 126 atoms): 30 to 1,442 s each on 16 vCPUs (AMD EPYC, Intel Xeon).", "a search for a fragment's poses with the learned potential PET-MAD (106 atoms): 1,202 s on 16 vCPUs (AMD EPYC).", "a search for a step's saddles with the learned potential PET-MAD, 2 runs (106 to 126 atoms): 2,076 to 2,868 s each on 16 vCPUs (AMD EPYC).", "a search for a fragment's poses among spectators with the learned potential PET-MAD (126 atoms): 1,357 s on 16 vCPUs (AMD EPYC).", "rev-vdW-DF2 search for a saddle and its ends in our DFT code, with the learned potential PET-MAD choosing the steps (126 atoms): 1,481 s on 16 vCPUs (Intel Xeon).", "r²SCAN+rVV10 single point on a slab in our DFT code, with a search for lower electronic states, 2 runs (104 to 126 atoms): 132 to 432 s each on 16 vCPUs (AMD EPYC, Intel Xeon).", "optB88-vdW single point on a slab in our DFT code, with a search for lower electronic states, 2 runs (104 to 126 atoms): 57 to 73 s each on 16 vCPUs (AMD EPYC).", "RPBE single point on a slab in our DFT code, with a search for lower electronic states, 2 runs (104 to 126 atoms): 35 to 49 s each on 16 vCPUs (AMD EPYC).", "rev-vdW-DF2 force constants of an adsorbate by finite differences in our DFT code, 4 runs (126 atoms): 431 to 3,815 s each on 16 vCPUs (AMD EPYC, Intel Xeon)."]}